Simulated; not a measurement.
{"formula": "Ca3ZnCoO6", "space_group": "C2/c", "property": "lattice thermal conductivity", "of": {"temperature_K": 600}, "method": {"name": "the phonons' Boltzmann equation with three-phonon, four-phonon and isotope scattering but none by spins, and wave-like tunnelling between branches, on forces from r²SCAN+U", "program": "The DFT code, phono3py 4.13 and FourPhonon 1.3, with our own scripts for the force constants", "known_error": "Our test against measurement left out runs that failed such a check."}, "notes": ["The crystal is taken as perfectly ordered, and any mixing of its elements on one kind of site, as in a solid solution, would usually lower the conductivity, and greatly if their masses differ widely.", "The forces are those of the antiferromagnetic state that was calculated, at 0 K. Heat that the spins carry is left out, and so is their scattering of phonons. That scattering would lower the lattice's part, above all where the spins are disordered. In our test at 300 K, MnF₂, MnO and MnTe, and NiO and Fe₂O₃ with a U, came out at 0.7 to 1.4 times their measured conductivities, but Cr₂O₃ at 3.4 times.", "An element's sites are numbered in the order in which the structure lists them.", "Wavevectors q are in the reciprocal axes of the conventional cell.", "The remaining notes are on the crystal's structure and ground state.", "The crystal's structure is within 0.1 Å of space group R-3c.", "In our tests on oxides, the gap in r²SCAN with a U missed measured ones by 0.5 eV on average, and was about as often too wide as too narrow.", "r²SCAN+U can choose the wrong magnetic order, or give one to a crystal that really has none.", "With a U, an order of the d orbitals can distort a crystal far more than it really does."], "caution": "Some of these results are doubtful; see the notes after them.", "values": {"conductivity_W_per_m_K": null}, "structure": {"cell": {"a": 8.734, "b": 9.015, "c": 6.344, "beta": 92.37}, "sites": [["Ca", "4e", 0, 0.1152, 0.25], ["Ca", "8f", 0.1832, 0.4322, 0.3848], ["Zn", "4e", 0, 0.7474, 0.25], ["Co", "4c", 0.25, 0.25, 0], ["O", "8f", 0.0677, 0.3517, 0.0486], ["O", "8f", 0.1301, 0.0852, 0.9197], ["O", "8f", 0.2294, 0.3152, 0.7141]], "relaxed_in": "r²SCAN+U (U = 2.3 eV on Co)", "starting_structure": "a guess, made by putting other elements into another crystal's structure, and relaxing or resizing it with learned potentials"}, "ground_state": {"method": "r²SCAN+U", "program": "dft", "energy_above_hull_meV_per_atom": 3, "magnetic_order": "antiferromagnetic"}, "notes_on_the_results": {"notes": ["Those differ slightly, which adds to the error of any difference between the runs, and can by itself fail a check.", "The conductivity isn't settled, since the fitted force constants miss the cubic forces by 25.3%, where the limit is 25%. That is a failure of the fit, which in a magnet or a metal can come of the electrons changing their state as the atoms move.", "The solution itself came to 2.42 W/(m K), as a mean over directions. That and the figures below may be far off, and count as no values. The force constants were fitted to the forces in 70 randomly displaced supercells, with Born charges found by perturbation theory with PBEsol+U, on the crystal as relaxed in that, with a U of 3.32 eV on Co.", "By direction, the solution came to 2.76 W/(m K) along a, 2.07 along b and 2.38 along c, and its principal values are 2.06, 2.07 and 3.13. The lowest lies 34° from c.", "The heat capacity is 3.44 MJ/(m³ K). In displacements as large as classical thermal motion's, the cubic forces are 20% of the harmonic ones. The strongest bonds set that figure, which says little of a loosely held atom. Over all the modes, most of which carry little heat, the phonons' widths are on average 6.7% of their frequencies. Four-phonon collisions make 12% of the scattering of those that carry the heat.", "Half of the heat is carried by phonons below 83 cm⁻¹, and nine tenths below 327, in a spectrum that reaches 648. Half is carried by free paths of over 6.5 nm, in modes that hold 0.69% of the heat capacity. Half is carried by phonons that are faster than 3.6 km/s, and half by those that live longer than 1.5 ps. These medians follow whichever modes still carry the heat, so more scattering can raise them.", "By frequency, in steps of 100 cm⁻¹ from zero, the shares of the heat are 62, 19, 7, 3, 2 and 5%, with 1% above 600. By branch, counted from the lowest at each wavevector, the first 6 carry 18, 29, 21, 1, 2 and 1%, and the other 60 together 28%.", "These are the 8 modes with the largest shares of the heat on this mesh of 250 wavevectors, each with its number of equivalent wavevectors, its frequency, speed and lifetime, and their joint share: branch 3 at q = (1/5, 0, 0), ×2, 58 cm⁻¹, 7.8 km/s, 4.8 ps, 4.1%; branch 3 at q = (0, 1/5, 0), ×2, 52 cm⁻¹, 6.8 km/s, 6.1 ps, 3.8%; branch 2 at q = (0, 0, 1/5), ×2, 47 cm⁻¹, 4.8 km/s, 6.3 ps, 3.0%; branch 2 at q = (1/5, 1/5, 0), ×4, 48 cm⁻¹, 4.5 km/s, 6.0 ps, 3.0%; branch 2 at q = (1/5, 0, 0), ×2, 33 cm⁻¹, 5.1 km/s, 8.2 ps, 2.9%; branch 2 at q = (0, 1/5, 1/5), ×4, 54 cm⁻¹, 5.0 km/s, 3.4 ps, 2.6%; branch 3 at q = (1/5, 1/5, 0), ×4, 71 cm⁻¹, 6.4 km/s, 2.1 ps, 2.2%; branch 3 at q = (0, 1/5, 1/5), ×4, 84 cm⁻¹, 5.8 km/s, 2.0 ps, 2.1%. The modes nearest Γ also stand for the longer waves that the mesh misses, so their shares, and those of the lowest frequencies, depend on the mesh.", "It would be 9% higher without four-phonon scattering, the same with one isotope of each element, and the same by relaxation times. Tunnelling between modes gives 38% of it, or 0.93 W/(m K), which is left out of the shares of the heat above. Our own correction for the longest sound waves, which phono3py's mesh samples poorly, gives 10% of the conductivity. In grains of 100 nm, whose walls scatter every phonon, it is 2.25 W/(m K), or 93% as much. That includes 0.93 W/(m K) of tunnelling, which was calculated again with the walls' scattering added to the modes' widths. Of the heat in those grains, tunnelling aside, half is carried below 88 cm⁻¹ and nine tenths below 367, and the lowest three branches carry 65%. With tunnelling, the conductivity within such a grain is 2.57 W/(m K) along a, 1.91 along b and 2.22 along c. Tunnelling isn't calculated again for the mean values without four-phonon scattering and with one isotope of each element, but is held at 0.93 W/(m K).", "By the fitted force constants, the lowest optical mode at Γ is 112 cm⁻¹, moving the atoms mostly along b, with 87% of its kinetic energy on Zn; and the lowest mode of the waves that double the cell, at q = (0, 0, 1/2), is 89 cm⁻¹, moving the atoms mostly along b, with 48% of its kinetic energy on Zn, 25% on Ca (16% on Ca2) and 18% on O. A mode can be low because its atoms are heavy, so these shares needn't show which atom is held most loosely.", "At 600 K its phonons are strongly damped. Heat then also shifts their frequencies, which is left out, and can change the value by a third or more.", "A separate calculation of its harmonic spectrum, by frozen waves, found no imaginary mode at its own wavevectors.", "The remaining notes are on the crystal's structure and ground state.", "The crystal's relaxation began in space group R-3c with 22 atoms in the primitive cell, and didn't keep that symmetry."]}, "run_times": {"this_property": ["Drawing of randomly displaced supercells: 3 s on 4 vCPUs (Intel Xeon).", "r²SCAN+U single point, 70 runs (spin-polarised): from 38 s (66 atoms, 2×2×2 k-mesh) to 12 min (110 atoms, 18 k-points) on 16 vCPUs (AMD EPYC), summing to 4.0 h.", "r²SCAN+U single point, with its SCF unconverged, 4 runs (spin-polarised): from 11 min (88 atoms, 2×2×2 k-mesh) to 31 min (110 atoms, 9 k-points) on 16 vCPUs (AMD EPYC), summing to 83 min.", "r²SCAN+U single point, 4 runs (spin-polarised): from 23 min (88 atoms, 2×2×2 k-mesh) to 57 min (110 atoms, 2×2×2 k-mesh) on 32 vCPUs, summing to 2.8 h.", "PBEsol+U single point, 4 runs (22 atoms, spin-polarised): from 14 s (24 k-points, light settings) to 29 s (36 k-points) on 4 vCPUs (AMD EPYC), summing to 81 s.", "PBEsol+U search for the lowest filling of the orbitals, 2 runs (22 atoms, 12 k-points, spin-polarised, light settings): 15 to 80 s each on 4 vCPUs (AMD EPYC).", "PBEsol+U relaxation, 2 runs (22 atoms, spin-polarised): 23 s (36 k-points, 7 steps) and 34 s (150 k-points, 2 steps) on 16 vCPUs (AMD EPYC).", "PBEsol+U single point with band energies, 2 runs (22 atoms, 150 k-points, spin-polarised): 21 s (bands at 53 k-points) and 39 s (bands at 222 k-points) on 16 vCPUs (AMD EPYC).", "PBEsol+U DFPT permittivity and Born charges with their ground state (22 atoms, 96 k-points, further k-points of its own for the field's response, spin-polarised): 6.6 min on 16 vCPUs (AMD EPYC).", "phono3py and FourPhonon, phonon Boltzmann transport with three-phonon scattering and randomly sampled four-phonon processes, after a fit of force constants to given forces (22 atoms, 250 three-phonon q-points): 4.5 min on 16 vCPUs (AMD EPYC).", "Together these used 179 vCPU-hours."]}}